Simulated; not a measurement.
{"formula": "Co(O2)F2", "space_group": "P2/c", "property": "Bader charges", "method": {"name": "r²SCAN+U+rVV10 (U = 2.3 eV on Co), with Bader's analysis of the density", "program": "our DFT code", "known_error": "In our tests on over 100 crystals, our DFT code's and VASP's mean charges of an element differed by 0.01 e in the median, and by about 0.3 e at most, in perchlorates, where our DFT code's match a calculation with all the electrons."}, "notes": ["A Bader charge is not an oxidation state: in a salt it's usually smaller, and in an alloy it also counts how the atoms share the space.", "Our own script averages the atoms' charges, and gives any maximum of the density on a bond between two like atoms of a non-metal or metalloid to those atoms.", "The remaining notes are on the crystal's structure and ground state.", "A non-collinear magnetic order, of which none was calculated, may be lower.", "In our tests on oxides, the gap in r²SCAN with a U missed measured ones by 0.5 eV on average, and was about as often too wide as too narrow.", "r²SCAN+U+rVV10 can choose the wrong magnetic order, or give one to a crystal that really has none."], "caution": "The crystal's structure or ground state is in some doubt; see the notes after the results.", "structure": {"cell": {"a": 7.947, "b": 3.139, "c": 5.452, "beta": 90.72}, "sites": [["Co", "2e", 0, 0.2493, 0.25], ["O", "4g", 0.4241, 0.309, 0.2479], ["F", "4g", 0.1191, 0.25, 0.9188]], "relaxed_in": "r²SCAN+U+rVV10 (U = 2.3 eV on Co)", "starting_structure": "a calculated one from the Alexandria database"}, "values": {"mean_charges_e": {"Co": 1.54, "O": 0.0, "F": -0.77}, "mean_basin_volumes_Å3": {"Co": 9.5, "O": 15.3, "F": 13.9}}, "ground_state": {"method": "r²SCAN+U+rVV10", "program": "our DFT code", "energy_above_hull_meV_per_atom": 8, "magnetic_order": "antiferromagnetic"}, "notes_on_the_results": {"notes": ["The remaining notes are on the crystal's structure and ground state.", "The crystal's relaxation began in space group C2/m with 5 atoms in the primitive cell, and didn't keep that symmetry.", "The crystal holds O₂ or O₃ units that are hardly reduced. They gain from oxygen's fitted energy without having reacted, so it looks more stable than it is."]}, "run_times": {"this_property": ["Our DFT code, r²SCAN+U+rVV10 single point with Bader charges (20 atoms, 144 k-points, spin-polarised): 35 s on 16 vCPUs (AMD EPYC)."]}}